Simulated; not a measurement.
{"molecule": "ZrI", "what": "How zirconium monoiodide ionises, takes up an electron and breaks into ions, in the gas", "formula": "IZr", "about": "Each species is calculated as one molecule in vacuum, in its lowest form found. Molecules are chosen to fill series, and some have never been made.", "series": ["The ions of MI, in the gas", "The ions of ZrX, in the gas", "The ions of ZrClₙI, in the gas", "The ions of ZrIₙ, in the gas", "Ions by the loss of I from MI, in the gas", "Ions by the loss of X from ZrX, in the gas", "Ions by the loss of I from ZrClₙI, in the gas", "Ions by the loss of I from ZrIₙ, in the gas"], "method": {"program": "PySCF 2.15.1, with density fitting. Our own code converges most of its orbitals, by direct minimisation, moves the atoms, and does some of its sums in a faster order.", "structures": "Relaxed in ωB97X-D3(BJ) and def2-TZVP (def2-SVP on C and H past 12 atoms), with core potentials beyond Kr, and with diffuse s and p functions for an anion. Differences of its forces gave the harmonic vibrations. Hirshfeld's charges and spins rest on spherical, spin-restricted Hartree–Fock atoms in their ground configurations, with fractional fillings.", "search": "A neutral's shapes, conformers and spins were searched with the learned potential OrbMol-v2, and then with DFT. Each ion was relaxed in its likely spins, first in def2-SVP, from the neutral's structure, from forms that the potential proposed and, with up to 8 atoms, from stretched and bent ones. It's the lowest form that any start reached, even if its bonds changed. Other isomers weren't searched for, and may lie lower.", "energies": "Differences of single points on those structures, with all electrons and scalar relativity (X2C), in x2c-TZVPPall with diffuse s, p and d functions (on H, x2c-TZVPall with a diffuse s). Each electronic state is the lowest found in ωB97X-D3(BJ), and the other methods start from it. Open shells are unrestricted, and so is a singlet where that was found to lower it. The main method is ωB97M-V, whose VV10 term is added after convergence, and B2GP-PLYP is a double hybrid. Each species has the spin that is lowest in ωB97M-V, unless all three other functionals put another lower. PBE0, and r²SCAN more so, tend to spread a hole or an extra electron too widely, which makes such ions too stable. An anion counts only if it holds its electron, in ωB97M-V and at its own structure, since the energy of one that doesn't depends on the basis.", "CCSD(T)": "On BHandHLYP's determinant of the same state, in x2c-QZVPPall with diffuse s to f functions (on H, x2c-TZVPPall with diffuse s and p). The empty orbitals are cut to the natural ones with fillings over about 10⁻⁴, and MP2 adds the rest. The valence is correlated, with the outer core of groups 1 to 12 and the filled d shell of groups 13 and 14. It isn't extrapolated to a complete basis.", "shared_terms": "Every method's value includes the same spin–orbit shift, from two-component X2C with Boettger's screening, in a split-valence basis, with 30% exact and 70% non-collinear Slater exchange, whose spin part is scaled where a transition metal's spin would otherwise change. In tests that scaling itself lowered a state by up to 0.14 eV (2% of an ionisation energy), and which states had it isn't recorded. The shift can also miss much of a degenerate level's lowering, which matters most in small radicals of heavy metals. Adiabatic values and thresholds are for 0 K, with the same unscaled zero-point energies. Vertical ones have none. An affinity is positive where the anion lies below the neutral.", "neutrals_whose_search_was_refined_in_PBE0-D3(BJ)_in_dft": ["ZrI"]}, "checks_against_measurements": ["On 24 measured vertical ionisation energies of transition metals' compounds (d⁰ and d¹⁰ halides and oxides, metallocenes and two carbonyls), ωB97M-V is off by a mean of 0.22 eV (2.3%), which passes the limit of 5% that was set beforehand, as do its trends. Its mean signed error is -0.7%, and its largest is 0.64 eV. Its differences between related molecules are 32% off, and 27 of the 30 that are clearly not zero have the right sign. The other methods' mean errors are PBE0-D3(BJ) 3.5% on 24, r²SCAN-D4 4.2% on 24, B2GP-PLYP-D3(BJ) 4.2% on 24, CCSD(T) 1.6% on 16.", "On 23 measured adiabatic ionisation energies of transition metals' compounds (small oxides, carbonyls, Cp compounds and three monofluorides), ωB97M-V is off by a mean of 0.22 eV (2.9%), which passes the limit of 5% that was set beforehand, as do its trends. It had no case like this one, so this counts as unchecked.", "On 36 measured adiabatic electron affinities of transition metals' compounds (mostly oxides and carbonyls, with only two halides), ωB97M-V is off by a mean of 0.20 eV (9.8%), which passes the limit of 12% that was set beforehand, as do its trends. It had no case like this one, so this counts as unchecked.", "On 14 measured vertical detachment energies (two thirds of them of metal halides' closed-shell anions), ωB97M-V is off by a mean of 0.13 eV (2.7%), but that is too few to judge. It gave no value for 1 more. Its mean signed error is -2.0%, and its largest is 0.22 eV. Its differences between related molecules are 17% off, and 5 of the 5 that are clearly not zero have the right sign. The other methods' mean errors are PBE0-D3(BJ) 11.1% on 14, r²SCAN-D4 15.0% on 14, B2GP-PLYP-D3(BJ) 5.4% on 14, CCSD(T) 1.2% on 14.", "On 16 measured thresholds of dissociative ionisation (of halomethanes, three hydrides and three carbonyls), ωB97M-V is off by a mean of 0.25 eV (2.1%), which passes the limit of 3% that was set beforehand, as do its trends. It had no case like this one, so this counts as unchecked.", "Vertical affinities and the other thresholds have no check of their own."], "check_of_the_search": "120 of these molecules, of up to 25 atoms, were drawn at random and calculated again from other starts, with twice the search. Of 63 main-group ones, 59 kept their ionisation energies and adiabatic affinity within 0.05 eV (about 0.5% of an ionisation energy), and in 1 a value changed by over 0.2 eV or only one search found the ion. Of 57 with a transition metal, 54 kept their ionisation energies and adiabatic affinity within 0.05 eV (about 0.5% of an ionisation energy), and in none a value changed by over 0.2 eV or only one search found the ion.", "check_in_a_second_code": "Psi4 1.11 repeated ωB97M-V's single points for 56 small molecules drawn at random, from its own first guess and with no search for the electronic state. Of 99 adiabatic ionisation energies and affinities, 88 agree within 0.02 eV (about 0.2% of an ionisation energy, or 1% of an affinity), and 9 differ by over 0.1 eV. In 8 of those Psi4's total energies are the higher, as they would be if it stopped in a higher state. The median difference is 0.3 meV. ", "doubts": ["One determinant may give only part of the spin–orbit lowering of the free Zr, so thresholds that produce it may be too high.", "One determinant may give only part of the spin–orbit lowering of the free Zr⁺, so thresholds that produce it may be too high.", "One determinant may give only part of the spin–orbit lowering of the free Zr⁻, so thresholds that produce it may be too high.", "ωB97X-D3(BJ)'s bonds from iodine to heavy atoms are often 1 to 2% shorter than PBE0-D3(BJ)'s, and probably too short and stiff. We estimate that this lowers every method's vertical affinity and detachment energy by about 0.05 eV for each iodine, and by up to 0.3 eV (10 to 17%) in SnI4.", "Some of these results are doubtful; see the notes after them."], "ionisation": {"vertical_ionisation_energy": {"eV": {"ωB97M-V": 6.49, "PBE0-D3(BJ)": 6.55, "r²SCAN-D4": 6.58, "B2GP-PLYP-D3(BJ)": 6.39, "CCSD(T)": 6.41}, "agreement": "They agree on its sign, and span 0.19 eV (3% of ωB97M-V's).", "of_which_eV": {"spin–orbit": -0.01}}, "adiabatic_ionisation_energy": {"eV": {"ωB97M-V": 6.46, "PBE0-D3(BJ)": 6.51, "r²SCAN-D4": 6.55, "B2GP-PLYP-D3(BJ)": 6.35, "CCSD(T)": 6.37}, "agreement": "They agree on its sign, and span 0.20 eV (3% of ωB97M-V's).", "of_which_eV": {"zero-point": 0.0, "spin–orbit": -0.01}}, "the_ion's_relaxation_from_the_neutral's_structure_in_ωB97M-V_eV": -0.05, "the_orbital_that_is_emptied_in_ωB97M-V": {"percent_on": {"Zr 4d": 90, "I 5p": 4, "beyond the free atoms' filled and partly filled shells": 6}, "rms_radius_Å": 1.5, "without_that_electron_it_is_a": "triplet"}}, "attachment": {"vertical_electron_affinity": {"eV": {"ωB97M-V": 1.15, "PBE0-D3(BJ)": 0.96, "r²SCAN-D4": 0.91, "B2GP-PLYP-D3(BJ)": 1.07, "CCSD(T)": 1.31}, "agreement": "They agree on its sign, and span 0.40 eV (35% of ωB97M-V's).", "of_which_eV": {"spin–orbit": -0.01}}, "adiabatic_electron_affinity": {"eV": {"ωB97M-V": 1.26, "PBE0-D3(BJ)": 1.05, "r²SCAN-D4": 1.0, "B2GP-PLYP-D3(BJ)": 1.18, "CCSD(T)": 1.41}, "agreement": "They agree on its sign, and span 0.41 eV (33% of ωB97M-V's).", "of_which_eV": {"zero-point": 0.0, "spin–orbit": -0.01}}, "anion's_vertical_detachment_energy": {"eV": {"ωB97M-V": 1.25, "PBE0-D3(BJ)": 1.06, "r²SCAN-D4": 1.0, "B2GP-PLYP-D3(BJ)": 1.18, "CCSD(T)": 1.4}, "agreement": "They agree on its sign, and span 0.40 eV (32% of ωB97M-V's).", "of_which_eV": {"spin–orbit": -0.01}}, "the_ion's_relaxation_from_the_neutral's_structure_in_ωB97M-V_eV": -0.1, "the_extra_electron's_orbital_in_the_relaxed_anion_in_ωB97M-V": {"percent_on": {"Zr 5s": 81, "Zr 4d": 5, "beyond the free atoms' filled and partly filled shells": 11}, "rms_radius_Å": 2.6, "without_that_electron_it_is_a": "quartet"}}, "breaking": {"a_threshold_is": "The least energy that an electron has to bring, for two parts at rest in their lowest forms. An ion can appear later than that, since no barrier or rate of breaking is calculated, and attachment happens only at the molecule's resonances, which aren't calculated either. A negative threshold means that the step gives out energy. To break a bond into neutrals or an ion pair, an electron usually has to excite the molecule first, which can take several eV more than the energy given. Only the breaks that are listed were calculated, and another, such as one within a ligand or the loss of H2 or HX, may need less.", "breaks": [{"parts": [{"species": "Zr", "name": "zirconium atom", "spins": {"Zr": "triplet", "Zr⁺": "quartet", "Zr⁻": "quartet"}, "in_ωB97M-V_eV": {"adiabatic ionisation energy": 6.56, "adiabatic electron affinity": 0.29}}, {"species": "I", "name": "iodine atom", "spins": {"I": "doublet", "I⁺": "triplet", "I⁻": "singlet"}, "in_ωB97M-V_eV": {"adiabatic ionisation energy": 10.32, "adiabatic electron affinity": 2.92}}], "thresholds": [{"bond dissociation energy at 0 K": "ZrI → Zr + I", "eV": {"ωB97M-V": 3.12, "PBE0-D3(BJ)": 3.63, "r²SCAN-D4": 3.66, "B2GP-PLYP-D3(BJ)": 3.32, "CCSD(T)": 3.03}, "agreement": "They agree on its sign, and span 0.63 eV (20% of ωB97M-V's).", "of_which_eV": {"zero-point": -0.01, "spin–orbit": -0.32}}, {"dissociative ionisation": "e⁻ + ZrI → Zr⁺ + I + 2 e⁻", "eV": {"ωB97M-V": 9.67, "PBE0-D3(BJ)": 9.95, "r²SCAN-D4": 10.02, "B2GP-PLYP-D3(BJ)": 9.84, "CCSD(T)": 9.65}, "agreement": "They agree on its sign, and span 0.37 eV (4% of ωB97M-V's).", "of_which_eV": {"zero-point": -0.01, "spin–orbit": -0.28}, "dissociation_energy_of_ZrI⁺_into_these_in_ωB97M-V_eV": 3.22}, {"dissociative ionisation": "e⁻ + ZrI → Zr + I⁺ + 2 e⁻", "eV": {"ωB97M-V": 13.44, "PBE0-D3(BJ)": 13.99, "r²SCAN-D4": 14.05, "B2GP-PLYP-D3(BJ)": 13.59, "CCSD(T)": 13.28}, "agreement": "They agree on its sign, and span 0.77 eV (6% of ωB97M-V's).", "of_which_eV": {"zero-point": -0.01, "spin–orbit": -0.53}, "dissociation_energy_of_ZrI⁺_into_these_in_ωB97M-V_eV": 6.98}, {"dissociative attachment": "e⁻ + ZrI → Zr⁻ + I", "eV": {"ωB97M-V": 2.82, "PBE0-D3(BJ)": 3.03, "r²SCAN-D4": 2.99, "B2GP-PLYP-D3(BJ)": 3.13, "CCSD(T)": 2.71}, "agreement": "They agree on its sign, and span 0.42 eV (15% of ωB97M-V's).", "of_which_eV": {"zero-point": -0.01, "spin–orbit": -0.28}, "dissociation_energy_of_ZrI⁻_into_these_in_ωB97M-V_eV": 4.08}, {"dissociative attachment": "e⁻ + ZrI → Zr + I⁻", "eV": {"ωB97M-V": 0.19, "PBE0-D3(BJ)": 0.66, "r²SCAN-D4": 0.66, "B2GP-PLYP-D3(BJ)": 0.41, "CCSD(T)": 0.09}, "agreement": "They agree on its sign, and span 0.57 eV (300% of ωB97M-V's).", "of_which_eV": {"zero-point": -0.01, "spin–orbit": -0.01}, "dissociation_energy_of_ZrI⁻_into_these_in_ωB97M-V_eV": 1.45}, {"ion pair": "e⁻ + ZrI → Zr⁺ + I⁻ + e⁻", "eV": {"ωB97M-V": 6.75, "PBE0-D3(BJ)": 6.98, "r²SCAN-D4": 7.02, "B2GP-PLYP-D3(BJ)": 6.93, "CCSD(T)": 6.71}, "agreement": "They agree on its sign, and span 0.31 eV (5% of ωB97M-V's).", "of_which_eV": {"zero-point": -0.01, "spin–orbit": 0.02}}]}], "notes": ["In ωB97M-V the lowest dissociative ionisation here is e⁻ + ZrI → Zr⁺ + I + 2 e⁻, at 9.67 eV. It's the lowest in the other methods too.", "In ωB97M-V the lowest dissociative attachment here is e⁻ + ZrI → Zr + I⁻, at 0.19 eV. It's the lowest in the other methods too."]}, "structures": [{"species": "ZrI", "spin": "quartet", "⟨S²⟩_in_ωB97M-V": 3.75, "spins_relaxed": ["doublet", "quartet"], "electronic_energies_of_other_low_spins_over_this_one_eV": {"doublet": {"ωB97M-V": 0.12, "PBE0-D3(BJ)": 0.28, "r²SCAN-D4": 0.29, "B2GP-PLYP-D3(BJ)": 0.15, "note": "This is a mixture of spins (⟨S²⟩ is 1.21 in ωB97M-V), so the pure doublet's gap may differ much."}}, "in_ωB97X-D3(BJ)": {"parts": [{"part": "Zr", "count": 1, "Hirshfeld_charge_e": 0.23, "Hirshfeld_spin": 2.91}, {"part": "I", "count": 1, "distances_Å": {"Zr–I": 2.683}, "Hirshfeld_charge_e": -0.23, "Hirshfeld_spin": 0.09}], "zero_point_energy_eV": 0.014, "harmonic_wavenumbers_cm⁻¹": "233", "atoms_Å": "Zr 0.000 0.000 0.000; I -2.598 -0.216 -0.636"}}, {"species": "ZrI⁺", "spin": "triplet", "⟨S²⟩_in_ωB97M-V": 2.01, "spins_relaxed": ["singlet", "triplet", "quintet"], "electronic_energies_of_other_low_spins_over_this_one_eV": {"singlet": {"ωB97M-V": 0.16, "PBE0-D3(BJ)": 0.21, "r²SCAN-D4": 0.22, "B2GP-PLYP-D3(BJ)": 0.2, "note": "This is a mixture of spins (⟨S²⟩ is 0.99 in ωB97M-V), so the pure singlet's gap may differ much. It's probably about twice as large."}}, "starts_relaxed": {"by DFT": 9}, "in_ωB97X-D3(BJ)": {"parts": [{"part": "Zr", "count": 1, "Hirshfeld_charge_e": 0.91, "Hirshfeld_spin": 1.99}, {"part": "I", "count": 1, "distances_Å": {"Zr–I": 2.55}, "Hirshfeld_charge_e": 0.09, "Hirshfeld_spin": 0.01}], "zero_point_energy_eV": 0.018, "harmonic_wavenumbers_cm⁻¹": "292", "atoms_Å": "Zr 0.000 0.000 0.000; I -2.468 -0.165 -0.622"}}, {"species": "ZrI⁻", "spin": "triplet", "⟨S²⟩_in_ωB97M-V": 2.04, "spins_relaxed": ["singlet", "triplet", "quintet"], "electronic_energies_of_other_low_spins_over_this_one_eV": {"singlet": {"ωB97M-V": 0.29, "PBE0-D3(BJ)": 0.28, "r²SCAN-D4": 0.23, "B2GP-PLYP-D3(BJ)": 0.34, "note": "This is a mixture of spins (⟨S²⟩ is 1.02 in ωB97M-V), so the pure singlet's gap may differ much. It's probably about twice as large."}}, "starts_relaxed": {"by DFT": 12}, "in_ωB97X-D3(BJ)": {"parts": [{"part": "Zr", "count": 1, "Hirshfeld_charge_e": -0.57, "Hirshfeld_spin": 1.93}, {"part": "I", "count": 1, "distances_Å": {"Zr–I": 2.793}, "Hirshfeld_charge_e": -0.43, "Hirshfeld_spin": 0.07}], "zero_point_energy_eV": 0.011, "harmonic_wavenumbers_cm⁻¹": "181", "atoms_Å": "Zr 0.000 0.000 0.000; I -2.715 -0.194 -0.630"}}], "notes_on_the_results": {"doubts": ["The spin–orbit shift, which is only rough for a transition metal's ions, is 0.53 eV for e⁻ + ZrI → Zr + I⁺ + 2 e⁻ (and over 0.1 eV for 3 more thresholds).", "The doublet of ZrI lies too close to its quartet to be sure of its spin.", "In the reference determinant of B2GP-PLYP-D3(BJ), ZrI⁻ is a mixture of spins (⟨S²⟩ is 2.24, against 2.00 for a pure triplet), which makes B2GP-PLYP-D3(BJ) less sure.", "In the reference determinant of B2GP-PLYP-D3(BJ), ZrI⁻ at the neutral's structure is a mixture of spins (⟨S²⟩ is 2.28, against 2.00 for a pure triplet), which makes B2GP-PLYP-D3(BJ) less sure."]}, "run_times": ["ωB97X-D3(BJ) relaxations of a neutral species, with its vibrations, and its single points in four functionals and with spin–orbit coupling, and its ions at that structure, its Hartree–Fock orbitals and its dipole in small fields, in PySCF, 3 runs (1 to 2 atoms): 43 to 393 s each on 4 vCPUs (AMD EPYC).", "CCSD(T) in a quadruple-zeta basis, in PySCF, 9 runs (1 to 2 atoms): 11 to 223 s each on 4 vCPUs (AMD EPYC).", "ωB97X-D3(BJ) relaxations of a cation, with its vibrations, and its single points in four functionals and with spin–orbit coupling, in PySCF, 3 runs (1 to 2 atoms): 58 to 294 s each on 4 vCPUs (AMD EPYC).", "ωB97X-D3(BJ) relaxations of an anion, with its vibrations, and its single points in four functionals and with spin–orbit coupling, in PySCF, 3 runs (1 to 2 atoms): 39 to 501 s each on 4 vCPUs (AMD EPYC)."]}